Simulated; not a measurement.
{"formula": "Y5Co2B6", "space_group": "R-3m", "property": "plasma frequency and Fermi velocity", "method": {"name": "r²SCAN", "program": "The DFT code and BoltzTraP2 26.3.1", "known_error": "In our tests on 28 metals, its plasma frequencies missed the measured ones by 13% in the median and were mostly too high, most of all in the magnets Fe and FeSn, at 1.7 and 2.6 times the measured."}, "notes": ["BoltzTraP2 interpolated the bands from 305 irreducible k-points. The sums over the Fermi surface are at 300 K, without spin–orbit coupling. The plasma frequency is Drude's, unscreened. All electrons are taken to have one mean free path λ, which isn't calculated. Correlations that make electrons heavier are left out."], "values": {"plasma_frequency_eV": 2.06, "rms_fermi_velocity_1e5_m_per_s": 2.68, "resistivity_times_mean_free_path_1e-16_ohm_m2": 33.4, "lowest_plasma_frequency_eV": 1.14, "highest_plasma_frequency_eV": 2.4, "resistivity_times_mean_free_path_along_best_axis_1e-16_ohm_m2": 25.3, "resistivity_times_mean_free_path_along_worst_axis_1e-16_ohm_m2": 91.4}, "structure": {"cell": {"a": 5.396, "c": 23.345}, "sites": [["Y", "3a", 0, 0, 0], ["Y", "6c", 0, 0, 0.2512], ["Y", "6c", 0, 0, 0.4164], ["Co", "6c", 0, 0, 0.1207], ["B", "18g", 0.332, 0, 0.5]], "relaxed_in": "r²SCAN", "starting_structure": "a calculated one, made by putting other elements into a structure from the Materials Project or the Crystallography Open Database and relaxing it with the learned potential PET-OMat"}, "ground_state": {"method": "r²SCAN", "program": "dft", "energy_above_hull_meV_per_atom": 0, "magnetic_order": "none"}, "notes_on_the_results": {"notes": ["The plasma frequency is 2.40 eV in the ab plane and 1.14 along c, with a root mean square of 2.06. On their own k-mesh, these sums have 0.34 states per eV and atom at the Fermi level.", "The resistivity times λ is 25.3 × 10⁻¹⁶ Ω m² in the ab plane and 91.4 along c, with a harmonic mean of 33.4."]}, "run_times": {"this_property": ["r²SCAN single point with band energies (13 atoms, 256 k-points, bands at 48 k-points): 19 s on 4 vCPUs (AMD EPYC).", "r²SCAN single point with band energies, 4 runs (13 atoms, 256 k-points): from 9 s (bands at 132 k-points) to 15 s (bands at 320 k-points) on 16 vCPUs (AMD EPYC), summing to 49 s.", "BoltzTraP2, band interpolation and Boltzmann transport, 3 runs (13 atoms, 4 bands): from 2 s (48 irreducible k-points) to 4 s (305 irreducible k-points) on 4 vCPUs (AMD EPYC), summing to 10 s.", "Together these used 15 vCPU-minutes."]}}